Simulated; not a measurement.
{"formula": "LaMgSn6", "space_group": "P4/mmm", "property": "Bader charges", "method": {"name": "r²SCAN, with Bader's analysis of the density", "program": "our DFT code", "known_error": "In our tests on over 100 crystals, our DFT code's and VASP's mean charges of an element differed by 0.01 e in the median, and by about 0.3 e at most, in perchlorates, where our DFT code's match a calculation with all the electrons."}, "notes": ["Sites are numbered by element in the order of the structure's list, and are given only where an element's atoms differ by 0.05 e or more.", "A Bader charge is not an oxidation state: in a salt it's usually smaller, and in an alloy it also counts how the atoms share the space.", "Our own script averages the atoms' charges, and gives any maximum of the density on a bond between two like atoms of a non-metal or metalloid to those atoms.", "Electrons between the atoms, as in an electride, count as an atom's unless the density has a maximum there.", "The values leave out spin–orbit coupling.", "The remaining notes are on the crystal's structure and ground state.", "r²SCAN puts grey tin, the reference for Sn, about 0.1 eV per atom too far below white tin, the metal (against the real difference in Mehl et al., arXiv:2010.07168). So a metal's formation energy can be about 0.1 eV too high for each Sn atom, as our fit to measured intermetallics also finds, with a wide scatter. That changes its energy above the hull only where elemental Sn is a competing phase."], "structure": {"cell": {"a": 6.874, "c": 4.494}, "sites": [["La", "1a", 0, 0, 0], ["Mg", "1c", 0.5, 0.5, 0], ["Sn", "2f", 0, 0.5, 0], ["Sn", "4k", 0.2706, 0.2706, 0.5]], "relaxed_in": "r²SCAN", "starting_structure": "a calculated one from the Alexandria database"}, "values": {"mean_charges_e": {"La": 1.38, "Mg": 1.51, "Sn": -0.48}, "charges_of_unlike_sites_e": {"Sn1": -0.29, "Sn2": -0.57}, "mean_basin_volumes_Å3": {"La": 23.9, "Mg": 7.7, "Sn": 30.1}}, "ground_state": {"method": "r²SCAN", "program": "our DFT code", "energy_above_hull_meV_per_atom": 71, "magnetic_order": "none"}, "run_times": {"this_property": ["Our DFT code, r²SCAN single point with Bader charges (8 atoms, 400 k-points): 20 s on 4 vCPUs (AMD EPYC)."]}}